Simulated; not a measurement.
{"kind": "a ferroelectric domain wall's energy and its barrier to moving", "material": "InN", "phase": "wurtzite (P6₃mc), whose non-polar parent has flat hexagonal layers. That phase is assumed, and needn't be the stable one, nor switch in practice", "condition": "on its own relaxed lattice", "wall": "180° wall on (11-20), the armchair inversion boundary", "method": "Plane-wave PAW DFT at 0 K, with no applied field and no zero-point energy, in our DFT code, whose builds are named with the runs below. The main method is r²SCAN+rVV10, on whose forces the structures were relaxed. The periodic cell has 60 sites and two walls, and is 27 Å long. Its first two vectors are the single domain's, and its third was free. The two domains were joined at a plane and relaxed, from 3 starts. The learned potential PET-MAD then relaxed 15 shaken or shifted copies of one wall, and found no other low form that passed our tests. The step is a climbing elastic band of 7 images, on which one wall moves by 1.77 Å to its next like place, everywhere at once. PET-MAD relaxed 4 starting paths, and DFT 1 of them, with steps that the potential proposed. All that was done again in r²SCAN and PBEsol, each from its own relaxed crystal. The values in LDA and HSE06 are single points on the main method's structures, stretched to each one's own lattice, which tend to agree better than separate relaxations would. Our DFT code's energies are on a 3×3×1 k-mesh through Γ, where the relaxations had it shifted, at a cutoff of 540 eV (510 in HSE06). Its search for lower electronic states was on for each of those points. They began as closed shells, and all of the main method's were also tested with spin. A real wall moves far more easily, by small nuclei and with the help of heat.", "numerical_checks": "In a few early wurtzites and PbTiO₃, VASP's wall energies and barriers on the same structures lay within 3% of these. In 19 walls a search three times as wide changed no energy by over 0.1%, and lowered no barrier by over 3.4 mJ/m² (7%). In short cells of 17 wurtzites and PbTiO₃ the RPA's wall energies lay 3 to 14% over r²SCAN's, and its barriers within 9%. In AgI, CuI and CuBr its energies were 25 to 290% higher, and its barriers up to 41%. In nine fluorites its energies lay within 3%, but for the Pbca wall's, which were about 10 mJ/m² (35 to 71%) lower, and its barriers were up to 54% higher. In longer cells GaN's values moved by under 1%, and the energy and barrier of PbTiO₃'s 90° wall by 1.5 and 11%.", "series": ["Domain walls in InN, on its own relaxed lattice, changing the wall", "The 180° wall on (11-20), the armchair inversion boundary, in bulk InN that is strained across its polar axis, changing the biaxial strain", "The 180° wall on (11-20), the armchair inversion boundary, in crystals of the wurtzite family on their own lattices, changing the crystal"], "lab_check": "No measured barrier or binding energy was found, nor any directly measured wall energy, so those are unchecked. The main method met five of six marks on walls' structure and gap, which were set beforehand. At GaN's (10-10) wall one domain's Ga layers lie 7.5 pm along c from the other's N layers, against a measured 8 ± 1 (7% less), and the wall expands by 4.7 pm, against 0 ± 4, which is the miss (1.7% of the planes' spacing; Labat et al., doi:10.1021/acsnano.5b03857). That plane is lower than (11-20), as is seen. The gap there is unchanged within 0.4%, where luminescence suggests a fall of 0.55% (arXiv:1607.04036). That met its mark only barely, so small changes of a gap shouldn't be trusted. In GaN with 31% Sc, the steps between facing columns are 2% larger for the metals, and 15% smaller for N, than those imaged in a film that its authors modelled at that share (arXiv:2312.08645).", "doubts": ["Some of these results are doubtful; see the notes after them."], "wall_energy_mJ_per_m2": {"r²SCAN+rVV10": 262.3, "r²SCAN": 241.3, "PBEsol": 239.0, "LDA": 262.1, "HSE06": 233.9}, "barrier_to_one_step_mJ_per_m2": {"r²SCAN+rVV10": 204.9, "r²SCAN": 203.7, "PBEsol": 201.7, "LDA": 214.9, "HSE06": 210.0}, "agreement": "The methods agree on the sign of the wall's energy, and span 11% of the largest value. The methods agree on the sign of the barrier, and span 6% of the largest value.", "frame": "The wall lies in the xy plane, with the domain A above it and B below, and a step moves it upwards, so that B grows. From the non-polar parent, A's cations are shifted against its anions towards +x, and B's towards −x, and at a 90° wall both towards +z as well. A row is a line of atoms along x.", "in_r²SCAN+rVV10": {"single_domain": {"lattice_Å": {"a": 3.538, "c": 5.705}}, "expansion_across_the_wall_pm": 7, "offset_of_A's_cation_lattice_from_B's_along_x_and_y_pm": [70, 0], "rows_across_the_wall": {"columns": "element, height above the wall (Å), shift along x (Å) from the middle of its three anions in the basal plane and the two along c", "rows": ["In -6.2 -0.688", "In -6.2 -0.688", "In -4.4 -0.690", "In -4.4 -0.690", "In -2.7 -0.690", "In -2.7 -0.690", "In -0.9 -0.518", "In -0.9 -0.518", "In 0.9 0.518", "In 0.9 0.518", "In 2.7 0.690", "In 2.7 0.690", "In 4.4 0.690", "In 4.4 0.690", "In 6.2 0.688", "In 6.2 0.688"]}, "bonds_and_charges": {"about": "An ion's neighbours are the counter-ions within 1.27 times the mean of its three shortest bonds.", "in_a_domain": {"In": {"ions_by_number_of_neighbours": {"4": 2}, "shortest_mean_longest_bond_Å": [2.155, 2.158, 2.165], "least_and_most_Bader_charge": [1.55, 1.55]}, "N": {"least_and_most_Bader_charge": [-1.55, -1.55]}}, "within_2.9_Å_of_the_wall": {"In": {"ions_by_number_of_neighbours": {"4": 8}, "shortest_mean_longest_bond_Å": [2.122, 2.154, 2.203], "least_and_most_Bader_charge": [1.55, 1.56]}, "N": {"least_and_most_Bader_charge": [-1.56, -1.55]}}, "the_same_at_the_top_of_the_step": {"In": {"ions_by_number_of_neighbours": {"3": 1, "4": 5}, "shortest_mean_longest_bond_Å": [2.104, 2.148, 2.271], "least_and_most_Bader_charge": [1.53, 1.57]}, "N": {"least_and_most_Bader_charge": [-1.58, -1.55]}}}, "step": {"wall's_area_in_the_cell_Å2": 35.0, "images'_energies_meV": [0, 167, 385, 446, 370, 446, 385, 167, 0], "share_of_the_step's_dipole_by_formal_charges": [0.0, 0.12, 0.24, 0.33, 0.5, 0.67, 0.76, 0.88, 1.0], "furthest_move": "N, by 0.68 Å", "order": "The cell's 2 moving rows go one after another."}}, "in_r²SCAN": {"lattice_Å": {"a": 3.547, "c": 5.722}}, "in_PBEsol": {"lattice_Å": {"a": 3.537, "c": 5.713}}, "band_edges": {"about": "On the k-mesh, with the potentials lined up in the middles of the domains.", "r²SCAN+rVV10": {"gap_of_a_single_domain_eV": 0.068, "gap_of_the_cell_with_walls_eV": 0.09, "shifts_of_its_valence_and_conduction_edges_eV": [0.0, 0.03]}, "HSE06": {"gap_of_a_single_domain_eV": 0.719, "gap_of_the_cell_with_walls_eV": 0.763, "shifts_of_its_valence_and_conduction_edges_eV": [0.0, 0.04]}}, "structure_in_r²SCAN+rVV10": {"about": "The atoms within 5.5 Å of the plane where the domains were joined, in Å.", "cell": [[5.705, 0.0, 0.0], [0.0, 6.128, 0.0], [0.0, 3.064, 26.684]], "atoms": ["In -0.271 1.943 -4.457", "In 2.581 3.981 -4.457", "N 0.418 3.985 -4.455", "N 3.270 1.940 -4.455", "In -0.269 5.008 -2.683", "In 2.583 0.917 -2.684", "N 0.424 0.916 -2.692", "N 3.276 5.009 -2.692", "In -0.237 1.960 -0.940", "In 2.616 3.965 -0.940", "N 0.413 3.980 -0.938", "N 3.265 1.944 -0.938", "In 0.392 5.023 0.949", "In 3.245 0.901 0.949", "N -0.257 0.916 0.946", "N 2.595 5.008 0.946", "In 0.425 1.944 2.692", "In 3.278 3.980 2.692", "N -0.268 3.979 2.700", "N 2.585 1.945 2.700", "In 0.427 5.007 4.466", "In 3.280 0.918 4.466", "N -0.262 0.921 4.464", "N 2.591 5.003 4.464"]}, "notes_on_the_results": {"doubts": ["In r²SCAN+rVV10 the filled and empty levels of one structure lie only 0.07 eV apart, so its charges may not be where they are named.", "In LDA the filled and empty levels of one structure lie only 0.00 eV apart, so its charges may not be where they are named.", "In r²SCAN the filled and empty levels of one structure lie only 0.08 eV apart, so its charges may not be where they are named.", "In PBEsol the filled and empty levels of one structure lie only 0.00 eV apart, so its charges may not be where they are named."]}, "run_times": ["r²SCAN+rVV10 relaxation of the unit cell in our DFT code, with starts or steps proposed by the learned potential PET-MAD, and its Berry phases (4 atoms): 31 s on 8 vCPUs (AMD EPYC).", "r²SCAN+rVV10 relaxations and elastic bands of a clean wall in our DFT code, with starts or steps proposed by the learned potential PET-MAD (60 atoms): 283 s on 16 vCPUs (AMD EPYC).", "r²SCAN+rVV10 single points in our DFT code, with a search for lower electronic states (60 atoms): 189 s on 16 vCPUs (AMD EPYC).", "LDA relaxation of the unit cell in our DFT code, with starts or steps proposed by the learned potential PET-MAD (4 atoms): 38 s on 8 vCPUs (AMD EPYC).", "LDA single points in our DFT code, with a search for lower electronic states (60 atoms): 30 s on 16 vCPUs (AMD EPYC).", "HSE06 relaxation of the unit cell in our DFT code, with starts or steps proposed by the learned potential PET-MAD (4 atoms): 29 s on 8 vCPUs (AMD EPYC).", "HSE06 single points in our DFT code, with a search for lower electronic states (60 atoms): 26 s on one H200.", "r²SCAN relaxation of the unit cell in our DFT code, with starts or steps proposed by the learned potential PET-MAD, and its Berry phases (4 atoms): 30 s on 8 vCPUs (AMD EPYC).", "r²SCAN relaxations and elastic bands of a clean wall in our DFT code, with starts or steps proposed by the learned potential PET-MAD (60 atoms): 461 s on 16 vCPUs (Intel Xeon).", "r²SCAN single points in our DFT code, with a search for lower electronic states (60 atoms): 29 s on 16 vCPUs (AMD EPYC).", "PBEsol relaxation of the unit cell in our DFT code, with starts or steps proposed by the learned potential PET-MAD (4 atoms): 35 s on 8 vCPUs (AMD EPYC).", "PBEsol relaxations and elastic bands of a clean wall in our DFT code, with starts or steps proposed by the learned potential PET-MAD (60 atoms): 367 s on 16 vCPUs (AMD EPYC).", "PBEsol single points in our DFT code, with a search for lower electronic states (60 atoms): 110 s on 16 vCPUs (Intel Xeon)."]}